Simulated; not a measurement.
{"formula": "Ti3Ta3Si4", "space_group": "Amm2", "property": "relaxed structure and formation energy", "method": {"name": "r²SCAN", "program": "dft", "known_error": "On alloys and other crystals with few anions or none in our tests, it missed measured formation enthalpies by 0.05 eV per atom and volumes by 1.5% on average. Its competing phases and elements may have used any of our builds. Put on one zero, their energies agreed within 0.13 meV per atom in nine of ten, but about one magnetic run in fifty ended in another state."}, "notes": ["A learned potential took the relaxation's first steps, and DFT finished it. No distortion of lower symmetry was looked for, except any that an order of spins or orbitals brings, so the crystal may be unstable against one.", "The values with spin–orbit coupling rest on a further run, with no atom moved. All the others leave it out.", "The hull is built from a list of measured and predicted phases of these elements, in the same method. Most of those were relaxed by a learned potential and then loosely by DFT, which in a few left the potential's cell as it was.", "In our tests the cohesive energies of 22 transition metals missed by 0.4 eV per atom on average, and a compound carries its elements' errors in proportion.", "The states at the Fermi level are averaged over about 0.1 eV.", "A label such as Ti1 counts that element's sites, in the structure's order.", "The formation energy is relative to ω-Ti (lower in r²SCAN than its usual form), bcc Ta and diamond Si.", "Our list of phases has no other structure of this formula, so none was compared."], "values": {"formation_energy_eV_per_atom": -0.772, "energy_above_hull_meV_per_atom": 0, "cohesive_energy_eV_per_atom": 6.43, "band_gap_eV": 0.0, "states_at_fermi_level_per_eV_per_atom": 0.32, "unenhanced_sommerfeld_coefficient_mJ_per_K2_per_mol_of_atoms": 0.75, "density_g_per_cm3": 8.67, "volume_Å3_per_atom": 15.31, "magnetic_order": "none", "formation_energy_with_spin_orbit_eV_per_atom": -0.773, "band_gap_with_spin_orbit_eV": 0.0, "states_at_fermi_level_with_spin_orbit_per_eV_per_atom": 0.31, "dimensions_of_bonding": 3, "is_polar": true, "nearest_neighbours_Å": {"Si–Si": 2.37, "Ti–Si": 2.55, "Ta–Si": 2.59}, "neighbours": {"Ti1": "6 Si (2 at 2.56 and 4 at 2.64 Å), 5 Ta (4 at 3.01 and 1 at 3.26 Å) and 6 Ti (2 at 3.44, 2 at 3.49 and 2 at 3.51 Å)", "Ti2": "6 Si (2 at 2.55, 2 at 2.63 and 2 at 2.65 Å), 6 Ta (2 at 3.01, 2 at 3.02 and 2 at 3.49 Å) and 5 Ti at 3.24 to 3.51 Å", "Ta1": "6 Si (2 at 2.59 and 4 at 2.67 Å), 4 Ta at 3.00 Å and 5 Ti (1 at 3.26 and 4 at 3.49 Å) [2 more Ta at 3.44 Å]", "Ta2": "4 Si at 2.61 to 2.65 Å, 4 Ta (2 at 3.00 and 2 at 3.44 Å) and 6 Ti (4 at 3.01 and 2 at 3.02 Å)", "Si1": "1 Si at 2.37 Å, 6 Ti (2 at 2.56 and 4 at 2.65 Å) and 2 Ta at 2.63 Å", "Si2 and Si3": "1 Si at 2.37 to 2.40 Å, 4 Ta at 2.59 to 2.67 Å and 4 Ti at 2.55 to 2.64 Å"}, "lowest_mixture_of_other_formulas": [{"formula": "Ti2TaSi2", "space_group": "P4/mbm", "share_of_atoms": 0.667, "formation_energy_eV_per_atom": -0.79, "structure_is_from": "OQMD"}, {"formula": "Ta5Si3", "space_group": "I4/mcm", "share_of_atoms": 0.267, "formation_energy_eV_per_atom": -0.669, "structure_is_from": "the Materials Project"}, {"formula": "TiSi", "space_group": "Pnma", "share_of_atoms": 0.067, "formation_energy_eV_per_atom": -0.796, "structure_is_from": "the Materials Project"}], "energy_above_that_mixture_meV_per_atom": -13}, "structure": {"cell": {"a": 3.438, "b": 9.414, "c": 9.46}, "sites": [["Ti", "2a", 0, 0, 0], ["Ti", "4d", 0, 0.1721, 0.3288], ["Ta", "2a", 0, 0, 0.6556], ["Ta", "4e", 0.5, 0.2495, 0.579], ["Si", "2b", 0.5, 0, 0.201], ["Si", "2b", 0.5, 0, 0.4511], ["Si", "4e", 0.5, 0.1276, 0.8312]], "relaxed_in": "r²SCAN", "before_relaxation": {"source": "a guess, made by putting other elements into another crystal's structure, and relaxing or resizing it with learned potentials", "space_group": "Amm2", "cell": {"a": 3.455, "b": 9.383, "c": 9.432}, "sites": [["Ti", "2a", 0, 0, 0], ["Ti", "4d", 0, 0.173, 0.3268], ["Ta", "2a", 0, 0, 0.6524], ["Ta", "4e", 0.5, 0.2489, 0.5778], ["Si", "2b", 0.5, 0, 0.199], ["Si", "2b", 0.5, 0, 0.4501], ["Si", "4e", 0.5, 0.1276, 0.8291]]}}, "notes_on_the_results": {"notes": ["The relaxed crystal is itself among the listed phases, one built by analogy with a form of Ti₃Ta₃Ge₄.", "No lower state came from starting with parallel spins."]}, "run_times": {"relaxation_and_ground_state": ["The learned potential PET-MAD, first guess at the structure, which DFT may not use (10 atoms): 18 s on 4 vCPUs (AMD EPYC).", "r²SCAN single point, 5 runs (10 atoms): from 11 s (216 k-points, light settings) to 24 s (576 k-points) on 4 vCPUs (AMD EPYC), summing to 90 s.", "r²SCAN relaxation (10 atoms, 252 k-points, 6 steps): 10 s on 16 vCPUs (AMD EPYC).", "r²SCAN single point with band energies (10 atoms, 288 k-points, bands at 233 k-points): 11 s on 16 vCPUs (AMD EPYC).", "r²SCAN single point with density of states (10 atoms, 108 k-points, 864-point k-mesh for the density of states): 18 s on 4 vCPUs (AMD EPYC).", "r²SCAN+SOC single point with density of states (10 atoms, 108 k-points, 864-point k-mesh for the density of states): 27 s on 16 vCPUs (AMD EPYC).", "Together these used 21 vCPU-minutes."]}}